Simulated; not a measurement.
{"formula": "CaPtF6", "space_group": "P-31c", "property": "dielectric response", "method": {"name": "r²SCAN perturbation theory, at 0 K", "program": "dft", "known_error": "In our tests against measurements, in r²SCAN, electronic permittivities under 5, in transition metals' compounds, were typically 10% off (4 crystals), and static ones under 20 were 4% off (85, mostly measured at room temperature)."}, "notes": ["The indices and the reflectance, at normal incidence, hold well below the gap and above the vibrations, and the polarisability is by Clausius and Mossotti's relation. A single permittivity is a mean over directions, and the single index and the reflectance follow from the mean electronic permittivity. The principal indices are listed lowest first, and the birefringence is their spread.", "Tensors have x along a and y in the plane of a and b, and a Born tensor is that of the atom at its site's listed position, with a row for each direction of the field.", "The listed frequencies are harmonic, at Γ and transverse, with each degenerate set given once. Stability away from Γ wasn't calculated.", "The values leave out spin–orbit coupling.", "The remaining notes are on the crystal's structure and ground state.", "In our tests on compounds of Rh, Ir, Pd, Pt or Au with oxygen or a halogen, the gap in r²SCAN was typically 30 to 50% narrower than HSE06's, which may itself be too wide.", "With spin–orbit coupling a gap in r²SCAN is usually too narrow, so it needn't be nearer the real one than the gap without."], "structure": {"cell": {"a": 5.175, "c": 9.996}, "sites": [["Ca", "2c", "1/3", "2/3", 0.25], ["Pt", "2b", 0, 0, 0], ["F", "12i", -0.0024, 0.3013, 0.1148]], "relaxed_in": "r²SCAN", "starting_structure": "a calculated one from the Alexandria database"}, "values": {"static_permittivity": 4.7, "electronic_permittivity": 2.42, "ionic_permittivity": 2.28, "refractive_index": 1.56, "principal_refractive_indices": [1.546, 1.546, 1.574], "birefringence": 0.029, "reflectance_below_the_gap": 0.047, "electronic_polarisability_Å3_per_formula_unit": 8.89, "static_permittivity_tensor": [[4.51, 0, 0], [0, 4.51, 0], [0, 0, 5.1]], "electronic_permittivity_tensor": [[2.39, 0, 0], [0, 2.39, 0], [0, 0, 2.48]], "born_charges_e": [{"site": "Ca", "mean": 2.68, "tensor": [[2.52, 0, 0], [0, 2.52, 0], [0, 0, 2.99]]}, {"site": "Pt", "mean": 3.03, "tensor": [[2.97, 0.13, 0], [-0.13, 2.97, 0], [0, 0, 3.14]]}, {"site": "F", "mean": -0.95, "tensor": [[-0.54, 0.26, 0.22], [0.19, -1.29, -0.72], [0.15, -0.7, -1.02]]}], "infrared_active_frequencies_cm-1": [73, 187, 192, 222, 236, 252, 293, 312, 315, 558, 564, 567], "permittivity_that_each_adds": [0.01, 0.72, 0.4, 0.01, 0.0, 0.03, 0.02, 0.23, 0.26, 0.18, 0.21, 0.22], "other_optical_frequencies_cm-1": [77, 100, 100, 102, 169, 175, 180, 225, 233, 270, 271, 287, 330, 592, 593, 619, 625, 641], "highest_polar_longitudinal_frequency_cm-1": 648}, "ground_state": {"method": "r²SCAN", "program": "dft", "energy_above_hull_meV_per_atom": 0, "magnetic_order": "none"}, "notes_on_the_results": {"notes": ["Of the 2.28 that the ions add to the mean permittivity, 0.72 comes from the vibration at 187 cm⁻¹ (kinetic energy 63% Ca and 29% F), 0.40 from that at 192 cm⁻¹ (52% Ca and 46% F) and 0.26 from that at 315 cm⁻¹ (71% F and 19% Ca). The polar vibrations' mean frequency, weighted by what each adds and taken over inverse squares, is 240 cm⁻¹. That leaves out those under 187 cm⁻¹, which together add only 0.01.", "The lowest optical vibration's kinetic energy is 65% Pt and 35% F, and the highest one's 84% F and 16% Pt.", "The structure's symmetry forbids piezoelectricity."]}, "run_times": {"this_property": ["r²SCAN DFPT Γ-point phonons, permittivity and Born charges with their ground state (16 atoms, 48 k-points, further k-points of its own for the field's response): 34 s on 16 vCPUs (Intel Xeon)."]}}